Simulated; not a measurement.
{"step": "CH2N* → HCN* + H*", "face": "HfN(100)", "about": "Part of a network of reactions for the thermal atomic layer deposition of HfN on itself. The slab was cut from the crystal at rev-vdW-DF2's lattice (a = 4.529 Å), and is 6.9 Å thick, with its lowest 50% of atoms held and Hf and N outermost. In rev-vdW-DF2 it had the lowest surface energy of 6 endings with the film's own formula, of 6 low-index faces that aren't polar, each in its smallest cell. In rev-vdW-DF2's tests of this slab with Cl, CO and an adatom, a finer k-mesh than the energies' moved an energy of adsorption by up to 0.02 eV (1.1%), a wider cell (where the site was the same) by 0.01 eV (0.6%), and more held layers by 0.07 eV (3.0%), where the percentages are of those energies' mean size. Its low work function can bring the program's warning of density in the vacuum, but 7.5 Å more vacuum moved the energies of NH₃, NH₂ and Br by at most 0.001 eV (0.1% of their binding). Vibrations are taken on a rigid slab, so by the reduced mass the stretch of a bond to one of its N, other than H's, can be a quarter or more too low.", "method": "Plane-wave PAW DFT in our DFT code. rev-vdW-DF2 made the structures and vibrations, from starts that learned potentials proposed, and r²SCAN+rVV10, optB88-vdW and RPBE are single points on those structures. optB88-vdW is close kin to rev-vdW-DF2, so their agreement shows little, and RPBE has no dispersion, so it binds large fragments too weakly. A star marks what is adsorbed. Each fragment is alone in its cell on a clean face, where a film that grows is crowded and rough. Energies are electronic, with no zero-point energy unless they say so. The slab is Hf40N40, with its lowest 40 atoms held, in a cell of 1.03 nm² by 25 Å, with a dipole correction. Its k-mesh is 2×2 shifted for structures and 3×3 for energies, which are extrapolated from a Gaussian smearing of 0.2 eV. Each energy had a search for lower electronic states. rev-vdW-DF2's also tested for a magnet, and the other methods have spin only where it found one. Wavenumbers are with the slab held still, so by the reduced mass the stretch of a bond to one of its atoms is too low, by up to about half where that atom is much the lighter. Reactants and products are each at their lowest found, and apart, from runs that aren't among those timed here. Atoms count as bonded within 1.22 times the sum of their covalent radii plus 0.1 Å, and hollows of different stacking aren't told apart.", "search": "The learned potential PET-MAD began 18 scans and 40 guesses with the bonds half made, and refined the lowest, which it also tried at 24 other places. Another learned potential climbed from 32 copies of the lowest tops. DFT tried 3 of the lowest paths, and a lower one may exist. Moves between sites and conformers are taken to be faster than the step. One calculator jumped between all these structures, which is the likely cause of any warning on its trajectory's energy.", "known_errors": ["Against 15 barriers of small molecules on Ru, Rh, Ir and NiAl, derived from measurements (three are those of functionals that match molecular beams, one of them RPBE), the mean absolute error was 0.41 eV (46% of the mean size) in rev-vdW-DF2, 0.50 (55%) in r²SCAN+rVV10, 0.35 (39%) in optB88-vdW and 0.16 (18%) in RPBE. On average rev-vdW-DF2 put the 7 from the gas 0.56 eV (77%) too low, the 5 splittings on the surface 0.29 eV (31%) too low and the 3 recombinations 0.28 eV (22%) too high. In rev-vdW-DF2, 29 differences between them of over 0.2 eV (0.87 on average) were 58% off, and 86% had the right sign. So rev-vdW-DF2 missed our pass mark (0.2 eV and 25%, with differences under 50% off and 85% right in sign). RPBE met it. Trends between faces are barely tested. No measured case had a halogen, a precursor or a large ligand, or was on Mo or a silicide.", "A random 162 steps were searched again on PET-MAD alone, about three times as hard and from another seed. In rev-vdW-DF2 its top was over 0.1 eV lower (about 14% of a typical barrier) in 24, and that much higher in 11. Only 10 of the lower ones were converged saddles that lead to the products, and those were at most 0.5 eV lower.", "As a test of the program alone, VASP made r²SCAN+rVV10 single points on the same structures for 1099 steps of smaller fragments without spin. Its barriers differed from our DFT code's by a mean 0.004 eV (0.6% of their mean size), and by at most 0.03."], "outcome": "The top is a saddle that was converged on DFT's forces, with a negative curvature along its mode. DFT relaxations from its two sides gave the structures before and after it. Those could stop at 0.05 eV/Å, so either may be a shelf and no true minimum.", "top_above_the_reactants_eV": {"rev-vdW-DF2": 0.59, "r²SCAN+rVV10": 0.38, "optB88-vdW": 0.55, "RPBE": 0.89, "range": "0.51 eV, 85% of their mean size (0.21 eV without RPBE)"}, "reaction_energy_eV": {"rev-vdW-DF2": -0.11, "r²SCAN+rVV10": -0.42, "optB88-vdW": -0.23, "RPBE": 0.05, "range": "0.47 eV, 232% of their mean size (0.31 eV without RPBE)", "signs": "differ, but only by RPBE's"}, "rates": {"about": "By transition-state theory, at kT/h over the highest in free energy of the top and the two sides, with no tunnelling, diffusion or count of equivalent paths. Where two fragments meet, a constant is per site, and is to be multiplied by both coverages. The adsorbate's atoms vibrate harmonically on a rigid slab, with imaginary modes and those under 50 cm⁻¹ raised to that, which understates the entropy of what is loosely bound.", "°C": [200, 300, 400], "forward": {"rev-vdW-DF2_zero_point_change_to_the_top_eV": -0.13, "rev-vdW-DF2_prefactor_over_the_top_at_300_°C_per_s": "2.0e+11", "log10_rate_constant_per_s": {"rev-vdW-DF2": [6.4, 7.3, 7.9], "r²SCAN+rVV10": [8.7, 9.1, 9.5], "optB88-vdW": [6.9, 7.6, 8.2], "RPBE": [3.3, 4.7, 5.7], "range": [5.4, 4.4, 3.8], "range_without_RPBE": [2.3, 1.8, 1.6]}}, "backward": {"rev-vdW-DF2_zero_point_change_to_the_top_eV": -0.02, "rev-vdW-DF2_prefactor_over_the_top_at_300_°C_per_s": "4.1e+12", "log10_rate_constant_per_s": {"rev-vdW-DF2": [5.3, 6.6, 7.5], "r²SCAN+rVV10": [4.3, 5.7, 6.8], "optB88-vdW": [4.5, 5.9, 6.9], "RPBE": [3.9, 5.4, 6.5], "range": [1.4, 1.2, 1.0], "range_without_RPBE": [1.0, 0.9, 0.7]}}}, "in_rev-vdW-DF2": {"apart": {"CH2N*": "N to 1 Hf", "HCN*": "C to 1 Hf; N to 2 Hf", "H*": "H to 1 Hf"}, "along_the_path": {"before": {"eV_against_the_top_on_the_structures_mesh": -0.45, "parting_C1–H3_Å": 1.11, "bonded": "C to 1 Hf; N to 2 Hf"}, "top": {"eV_against_the_top_on_the_structures_mesh": 0.0, "parting_C1–H3_Å": 1.61, "bonded": "C to 1 Hf; H to 1 Hf; N to 2 Hf"}, "after": {"eV_against_the_top_on_the_structures_mesh": -0.65, "parting_C1–H3_Å": 3.43, "bonded": "C to 1 Hf; H to 1 Hf; N to 2 Hf"}}, "at_the_top": {"bonds_to_the_slab_Å": {"C1–Hf(s)": [2.25], "H3–Hf(s)": [2.09], "N4–Hf(s)": [2.1, 2.34]}, "own_bonds_Å": {"C1–H2": 1.1, "C1–N4": 1.3}, "bader_charge_e": -1.42, "bader_charges_e": {"C1": 0.24, "H2": 0.05, "H3": -0.36, "N4": -1.35}, "work_function_eV": {"clean": 2.87, "with_it": 3.35}, "d_band_centre_of_the_bonded_atoms_when_clean_eV": 1.44, "largest_move_of_a_slab_atom_Å": 0.3, "wavenumbers_cm-1": "817i 206 250 362 436 499 702 811 999 1188 1405 2981", "structure_Å": "C1 0.00 0.00 2.19; H2 0.28 -0.03 3.26; H3 0.70 -1.41 1.86; N4 -1.22 0.13 1.76; Hf(s) 0.29 0.89 0.14; Hf(s) 1.38 -2.11 0.01; Hf(s) -2.53 -0.08 0.13"}}, "run_times": ["a search for a fragment's poses with the learned potential PET-MAD (84 atoms): 254 s on 16 vCPUs (Intel Xeon).", "a search for a step's saddles with the learned potential PET-MAD (84 atoms): 498 s on 16 vCPUs (Intel Xeon).", "rev-vdW-DF2 search for a saddle and its ends in our DFT code, with the learned potential PET-MAD choosing the steps, 2 runs (84 atoms): 735 to 1,124 s each on 16 vCPUs (AMD EPYC).", "rev-vdW-DF2 relaxation of a slab in our DFT code (80 atoms): 41 s on 16 vCPUs (AMD EPYC).", "rev-vdW-DF2 single point on a slab in our DFT code, with a search for lower electronic states, 3 runs (80 to 84 atoms): 50 to 641 s each on 16 vCPUs (AMD EPYC, Intel Xeon).", "r²SCAN+rVV10 single point on a slab in our DFT code, with a search for lower electronic states, 2 runs (80 to 84 atoms): 185 to 616 s each on 16 vCPUs (AMD EPYC, Intel Xeon).", "optB88-vdW single point on a slab in our DFT code, with a search for lower electronic states, 2 runs (80 to 84 atoms): 68 to 90 s each on 16 vCPUs (AMD EPYC).", "RPBE single point on a slab in our DFT code, with a search for lower electronic states, 2 runs (80 to 84 atoms): 60 to 112 s each on 16 vCPUs (AMD EPYC, Intel Xeon).", "searches for saddles and their ends with a learned potential, and not DFT (84 atoms): 24 s on one shared H100.", "rev-vdW-DF2 force constants of an adsorbate by finite differences in our DFT code (84 atoms): 610 s on 16 vCPUs (AMD EPYC)."]}